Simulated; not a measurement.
{"formula": "Nd2Zr2O7", "space_group": "Fd-3m", "property": "the optical frequencies, with the atoms that move in each", "method": {"name": "lattice dynamics at Γ, starting from the crystal as relaxed in PBE", "program": "our DFT code", "run_in": "PBE", "as_run": ["Our DFT code calculated the vibrations at Γ by perturbation theory in PBE, for the relaxed crystal."], "in_general": "The harmonic frequencies at the zone centre of the primitive cell are calculated in the ground state's own method and magnetic order, for a metal or an insulator. They leave out the longitudinal shift, anharmonicity and the rest of the zone, so they can't show that a crystal is stable. Against 15 or more crystals' measurements, r²SCAN's and HSE06's highest frequency was typically 2 or 3% off, more if soft. Our DFT code gives the force constants, or VASP the forces on displaced atoms, from which our own scripts take them. The scripts impose the crystal's symmetry and the acoustic sum rule, and find the modes.", "caveats": ["Our PAW files hold the 4f electrons of Nd in the core, as those of a trivalent ion, so its 4f moments and levels are left out unless a method treats that shell by name."]}, "notes": ["Our DFT code calculated the vibrations at Γ by perturbation theory in PBE, for the relaxed crystal."], "structure": {"origin_choice": 2, "cell": {"a": 10.764}, "sites": [["Nd", "16c", 0, 0, 0], ["Zr", "16d", 0.5, 0.5, 0.5], ["O", "8a", 0.125, 0.125, 0.125], ["O", "48f", 0.4159, 0.125, 0.125]], "relaxed_in": "PBE", "starting_structure": "a measured one from the Crystallography Open Database"}, "values": {"lowest_optical_vibration_at_Γ_in_cm⁻¹": 25, "highest_vibration_at_Γ_without_the_longitudinal_shift_in_cm⁻¹": 725}, "notes_on_the_results": {"notes": ["Optical vibrations at Γ in cm⁻¹, each with the element that has the largest share of its kinetic energy: 25 (×3, 99% Nd), 71 (×2, 93% Nd), 81 (×3, 49% Nd), 114 (×3, 71% Nd), 120 (×3, 95% Zr), 121 (×2, 64% O), 179 (×3, 46% Zr), 200 (×3, 88% O), 226 (71% Nd), 237 (×3, 100% O), 272 (×3, 97% O), 280 (86% Zr), 291 (×3, 100% O), 308 (×3, 54% Zr), 308 (×2, 100% O), 343 (82% O), 367 (×3, 92% O), 369 (×2, 61% Zr), 393 (×3, 100% O), 470 (100% O), 474 (×3, 90% O), 512 (×3, 100% O), 534 (×3, 100% O), 538 (×3, 99% O), 725 (×3, 100% O). In a polar crystal these are the transverse frequencies.", "Each element's frequency in cm⁻¹, if one of its atoms moved in every primitive cell, all in step, with the other atoms held, as a root mean square over sites and directions: Nd 130, Zr 224 and O 409. The root mean square of all the frequencies at Γ, with the three acoustic ones as zero, is 345 cm⁻¹."]}, "run_times": {"this_calculation": ["Our DFT code, PBE DFPT Γ-point phonons with their ground state (22 atoms, 3×3×3 k-mesh): 37 s on 16 vCPUs (Intel Xeon)."]}}